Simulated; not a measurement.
{"material": "amorphous Si₀.₅Sm₀.₅O₁.₂₇N₀.₃₂ on Si₃Ge", "family": "amorphous insulators on silicon, germanium and other cubic channels", "design": {"channel": "Si3Ge", "host": "Si", "guest": "Sm", "share": 0.5, "nitrogen": 0.2}, "what": "one periodic stack of amorphous Si₀.₅Sm₀.₅O₁.₂₇N₀.₃₂ and Si₃Ge(001), with two interfaces", "formula": "Sm24Ge24N18O73Si88", "method": "A stack is periodic, with two abrupt interfaces on Si₃Ge(001), and has no native oxide, interlayer, hydrogen or fixed charge. The insulator has just enough extra anions to take the electrons of the faces' cut bonds. The channel is an unstrained, ordered cell of eight atoms, and not a random alloy. The insulator was melted and quenched between the faces by the learned potential PET-MAD, with every mass set to 25 u, under restraints that keep the channel whole, its back bonds free of anions, the anions apart and the film unpolarised. Then r²SCAN relaxed it for up to about eight steps at one k-point, with the channel's inner planes held, and lined up the two sides by the potentials at their atoms. The insulator's edges are medians over 6 cells of the glass alone, which PET-MAD quenched and r²SCAN relaxed. They are from PBE0 with 1/ε∞ of exact exchange, in one snapshot of PET-MAD's zero-point and 300 K vibrations. The channel's edges are HSE06's at r²SCAN's lattice, with the valence edge raised as spin–orbit coupling raises r²SCAN's. The code is our DFT code, but for the channel's lattice and spin–orbit shift and the glass's ε∞, which are VASP's.", "check_against_measurements": {"summary": "This method failed its check, against internal photoemission from one group on 12 channels and photoemission from seven groups on silicon. Between channels, a change in the insulator's conduction edge over the channel's valence edge was 0.68 eV off (root mean square), where 0.5 was allowed and predicting no change gives 0.70. A change of insulator was 0.69 eV off for electrons, against 0.64, and 0.87 for holes, against 0.92. Without silica, both were about twice as far off as predicting no change. Against internal photoemission, the conduction edges of insulators other than silica lay 0.5 eV too low on silicon, on average, and 0.5 eV too high on germanium. Barriers for holes were 0.7 eV too high on average, and Al₂O₃'s and HfO₂'s on silicon 0.9 to 2.3 eV too high. Nine of the alloy channels weren't compared, SiGe among them. The channel's gap, which the barrier for electrons subtracts, is unchecked, as are the density, the permittivity and the bonds.", "properties": {}}, "known_limit": "Where our DFT code holds a lanthanide's 4f shell in the core, it uses pslibrary's PAW files with an added f projector. That projector was set by agreement with VASP, so a repeat in VASP isn't wholly independent.", "caveats": ["The potential feels no long-range field, and it sets where the ions near the interface end up, and so the interface's dipole. Melting eight pairs again in r²SCAN moved their mean barriers by up to 0.7 eV, and the standard errors leave that out.", "A stack has a gap if r²SCAN gives it over 0.3 eV at its one k-point. The others are averaged in, and the mean is unsound if they are the majority.", "The learned potential treated Sm as Y. DFT has Sm with its 4f shell in the core, so the edges leave out any 4f levels.", "By our own rule, a cell is partly crystallised if its cations' strongest Bragg peak is over half a perfect crystal's. Glassy ones have 0.15 to 0.4 of it, and some lie between.", "The hybrid's gaps of these glasses can miss those of real films by about 2 eV either way. Silica's is 9.9 eV against a measured 8.9 (Afanas'ev and Stesmans, 2000)."], "against_photoemission": "This very pair wasn't compared. In the check's Si₀.₅₇Hf₀.₄₃O₁.₂₆N₀.₄₉ on Si, the insulator's conduction edge over the channel's valence edge is 0.38 eV above one group's measured value, and the barrier for holes is 0.60 eV above one group's measured value. Nitrogen moves the valence edge, and this design may miss by another amount.", "this_stack": {"electron_barrier_ev": 1.821, "hole_barrier_ev": 2.698, "r2scan_gap_at_one_k_point_ev": 1.098}, "mean_of_all_stacks": {"electron_barrier_ev": 2.366, "hole_barrier_ev": 2.153, "percent_with_a_gap": 50.0}, "partly_crystallised": false, "strongest_bragg_peak_of_the_cations": 0.229, "mean_atom_of_the_channel_faces": {"bonds_to_insulator_anions": 2.0, "bonds_to_insulator_cations": 0.062, "bonds_along_the_face": 0.0, "share_with_under_four_bonds": 0.0}, "largest_force_left_ev_angstrom": 0.095, "quench_ps": 13.8, "structure_from_learned_potential": {"lattice_angstrom": [[10.99, 0.0, 0.0], [0.0, 10.99, 0.0], [0.0, 0.0, 31.582]], "sites_fractional": [["Si", 0.0119, 0.0123, 0.4226], ["Si", 0.2169, 0.2257, 0.4374], ["Si", 0.0321, 0.5414, 0.4418], ["Si", 0.2499, 0.7314, 0.4329], ["Si", 0.5168, 0.038, 0.4473], ["Si", 0.7287, 0.2406, 0.4385], ["Si", 0.5144, 0.4916, 0.4347], ["Si", 0.8148, 0.8177, 0.4421], ["Ge", 0.1201, 0.3804, 0.3946], ["Si", 0.3788, 0.1316, 0.3974], ["Ge", 0.1381, 0.8706, 0.3883], ["Si", 0.3942, 0.6273, 0.3922], ["Ge", 0.629, 0.3695, 0.3893], ["Si", 0.8709, 0.1377, 0.3902], ["Ge", 0.632, 0.8896, 0.4016], ["Si", 0.8874, 0.6466, 0.3983], ["Si", 0.9999, 0.257, 0.3478], ["Ge", 0.2612, 0.0067, 0.3482], ["Si", 0.0025, 0.752, 0.3473], ["Ge", 0.2574, 0.503, 0.3495], ["Si", 0.4967, 0.2489, 0.3482], ["Ge", 0.7479, 0.004, 0.3488], ["Si", 0.5105, 0.7592, 0.3507], ["Ge", 0.7596, 0.5097, 0.3511], ["Si", 0.1236, 0.1264, 0.3045], ["Si", 0.3764, 0.3736, 0.3045], ["Si", 0.1236, 0.6264, 0.3045], ["Si", 0.3764, 0.8736, 0.3045], ["Si", 0.6236, 0.1264, 0.3045], ["Si", 0.8764, 0.3736, 0.3045], ["Si", 0.6236, 0.6264, 0.3045], ["Si", 0.8764, 0.8736, 0.3045], ["Si", 0.9986, 0.0014, 0.2619], ["Si", 0.2514, 0.2486, 0.2619], ["Si", 0.9986, 0.5014, 0.2619], ["Si", 0.2514, 0.7486, 0.2619], ["Si", 0.4986, 0.0014, 0.2619], ["Si", 0.7514, 0.2486, 0.2619], ["Si", 0.4986, 0.5014, 0.2619], ["Si", 0.7514, 0.7486, 0.2619], ["Ge", 0.1236, 0.3736, 0.2185], ["Si", 0.3764, 0.1264, 0.2185], ["Ge", 0.1236, 0.8736, 0.2185], ["Si", 0.3764, 0.6264, 0.2185], ["Ge", 0.6236, 0.3736, 0.2185], ["Si", 0.8764, 0.1264, 0.2185], ["Ge", 0.6236, 0.8736, 0.2185], ["Si", 0.8764, 0.6264, 0.2185], ["Si", 0.9986, 0.2486, 0.174], ["Ge", 0.2514, 0.0014, 0.174], ["Si", 0.9986, 0.7486, 0.174], ["Ge", 0.2514, 0.5014, 0.174], ["Si", 0.4986, 0.2486, 0.174], ["Ge", 0.7514, 0.0014, 0.174], ["Si", 0.4986, 0.7486, 0.174], ["Ge", 0.7514, 0.5014, 0.174], ["Si", 0.1236, 0.1264, 0.1305], ["Si", 0.3764, 0.3736, 0.1305], ["Si", 0.1236, 0.6264, 0.1305], ["Si", 0.3764, 0.8736, 0.1305], ["Si", 0.6236, 0.1264, 0.1305], ["Si", 0.8764, 0.3736, 0.1305], ["Si", 0.6236, 0.6264, 0.1305], ["Si", 0.8764, 0.8736, 0.1305], ["Si", 0.0033, 0.9967, 0.0866], ["Si", 0.248, 0.2492, 0.0857], ["Si", 0.0014, 0.4988, 0.0879], ["Si", 0.2436, 0.7536, 0.0884], ["Si", 0.5012, 0.0016, 0.0854], ["Si", 0.7521, 0.243, 0.088], ["Si", 0.4993, 0.5023, 0.0905], ["Si", 0.7503, 0.7473, 0.0872], ["Ge", 0.1164, 0.3723, 0.0406], ["Si", 0.3767, 0.1305, 0.0414], ["Ge", 0.119, 0.8672, 0.0389], ["Si", 0.373, 0.6279, 0.0505], ["Ge", 0.6132, 0.3654, 0.049], ["Si", 0.8742, 0.1144, 0.044], ["Ge", 0.6305, 0.8727, 0.0415], ["Si", 0.8752, 0.619, 0.0453], ["Si", 0.9595, 0.2648, 0.0015], ["Ge", 0.2619, 0.9938, 0.9951], ["Si", 0.981, 0.7404, 0.9974], ["Ge", 0.2779, 0.4862, 0.0024], ["Si", 0.4853, 0.2707, 0.9988], ["Ge", 0.7834, 0.9684, 0.9925], ["Si", 0.4717, 0.767, 0.0066], ["Ge", 0.7529, 0.4745, 0.005], ["N", 0.2565, 0.5574, 0.9497], ["O", 0.5131, 0.3667, 0.8177], ["Si", 0.1542, 0.357, 0.5914], ["Si", 0.1135, 0.5672, 0.9273], ["O", 0.58, 0.1442, 0.7374], ["Sm", 0.2308, 0.3549, 0.7062], ["Sm", 0.3721, 0.139, 0.614], ["O", 0.2867, 0.2952, 0.5792], ["O", 0.6946, 0.5179, 0.9547], ["Sm", 0.6161, 0.9195, 0.6031], ["Sm", 0.5925, 0.5727, 0.5808], ["Sm", 0.7603, 0.2232, 0.7358], ["O", 0.1272, 0.7107, 0.7932], ["Si", 0.2471, 0.619, 0.5757], ["N", 0.8755, 0.5399, 0.6367], ["Sm", 0.3127, 0.8987, 0.5269], ["Si", 0.3753, 0.8943, 0.9305], ["O", 0.7231, 0.8838, 0.659], ["O", 0.843, 0.3461, 0.9834], ["O", 0.2975, 0.2067, 0.8023], ["O", 0.8162, 0.8748, 0.828], ["O", 0.3794, 0.5598, 0.5585], ["O", 0.6821, 0.6938, 0.8979], ["N", 0.5225, 0.5688, 0.7692], ["O", 0.4501, 0.8181, 0.5753], ["O", 0.7584, 0.7695, 0.4875], ["Sm", 0.7285, 0.2098, 0.9235], ["O", 0.2148, 0.281, 0.4857], ["O", 0.132, 0.3201, 0.6411], ["O", 0.4494, 0.8169, 0.7441], ["Si", 0.6025, 0.6114, 0.9309], ["Sm", 0.1928, 0.786, 0.8515], ["O", 0.3629, 0.7617, 0.8172], ["O", 0.272, 0.9877, 0.5952], ["O", 0.6324, 0.1359, 0.4597], ["O", 0.1015, 0.5678, 0.673], ["O", 0.8863, 0.8409, 0.9801], ["Si", 0.0587, 0.1171, 0.7595], ["Sm", 0.9965, 0.5935, 0.7702], ["O", 0.9671, 0.4335, 0.8195], ["O", 0.618, 0.526, 0.4719], ["O", 0.7369, 0.8561, 0.7457], ["O", 0.4344, 0.8832, 0.6566], ["O", 0.2177, 0.0117, 0.8493], ["O", 0.0095, 0.2102, 0.9563], ["N", 0.7596, 0.0211, 0.9398], ["Si", 0.8577, 0.3519, 0.839], ["O", 0.6418, 0.4555, 0.6311], ["O", 0.6724, 0.4077, 0.7575], ["O", 0.8425, 0.1096, 0.6888], ["N", 0.1634, 0.2317, 0.8889], ["O", 0.5757, 0.367, 0.5329], ["Sm", 0.9403, 0.5912, 0.5682], ["O", 0.1847, 0.0267, 0.7628], ["N", 0.9182, 0.1071, 0.5206], ["O", 0.7625, 0.5127, 0.5402], ["O", 0.1918, 0.738, 0.5525], ["Si", 0.2581, 0.1111, 0.8924], ["Sm", 0.9435, 0.2344, 0.6545], ["O", 0.5965, 0.8192, 0.8138], ["N", 0.1407, 0.5046, 0.5773], ["O", 0.1753, 0.4675, 0.7658], ["O", 0.9174, 0.2639, 0.8804], ["O", 0.9902, 0.4898, 0.4878], ["O", 0.7014, 0.9602, 0.5406], ["N", 0.3817, 0.8766, 0.9845], ["Sm", 0.5134, 0.1674, 0.8324], ["O", 0.1164, 0.9602, 0.5243], ["N", 0.7654, 0.6402, 0.7873], ["O", 0.0878, 0.939, 0.6729], ["O", 0.0318, 0.6534, 0.9594], ["Sm", 0.5979, 0.7825, 0.6963], ["Sm", 0.89, 0.9166, 0.698], ["Sm", 0.6826, 0.1651, 0.539], ["Sm", 0.6784, 0.8989, 0.8895], ["O", 0.9968, 0.7313, 0.6212], ["O", 0.5707, 0.2291, 0.9608], ["Si", 0.7534, 0.4811, 0.6621], ["O", 0.3829, 0.3701, 0.9862], ["Sm", 0.0966, 0.9001, 0.6008], ["O", 0.5533, 0.1069, 0.5901], ["O", 0.2361, 0.7438, 0.7076], ["N", 0.2821, 0.6886, 0.6255], ["N", 0.2594, 0.0043, 0.9332], ["Si", 0.6901, 0.4323, 0.5048], ["O", 0.938, 0.7002, 0.7068], ["O", 0.692, 0.1024, 0.861], ["O", 0.1479, 0.6318, 0.4494], ["O", 0.3188, 0.7984, 0.4698], ["O", 0.8167, 0.2474, 0.8039], ["N", 0.9304, 0.9226, 0.4592], ["O", 0.3226, 0.7618, 0.9096], ["Si", 0.2809, 0.0606, 0.8034], ["O", 0.535, 0.6906, 0.6355], ["O", 0.805, 0.3593, 0.6872], ["Si", 0.4558, 0.1981, 0.719], ["Sm", 0.8791, 0.0725, 0.83], ["O", 0.4943, 0.9229, 0.9041], ["Si", 0.2351, 0.6342, 0.6731], ["O", 0.9372, 0.0317, 0.7612], ["Si", 0.5175, 0.4112, 0.7689], ["O", 0.4083, 0.4133, 0.4566], ["O", 0.7426, 0.4116, 0.8616], ["Si", 0.9713, 0.639, 0.661], ["N", 0.3529, 0.1429, 0.6867], ["Si", 0.737, 0.7972, 0.7926], ["Si", 0.3822, 0.629, 0.9285], ["O", 0.3943, 0.1547, 0.8825], ["Si", 0.9468, 0.1634, 0.5689], ["O", 0.0427, 0.2849, 0.5622], ["Si", 0.9765, 0.9644, 0.5103], ["O", 0.1228, 0.6248, 0.881], ["O", 0.7175, 0.7422, 0.5707], ["N", 0.4207, 0.0023, 0.7993], ["N", 0.4271, 0.338, 0.7351], ["O", 0.824, 0.2234, 0.5886], ["Sm", 0.3663, 0.3881, 0.5208], ["O", 0.0982, 0.1237, 0.4457], ["O", 0.0488, 0.4313, 0.9237], ["Sm", 0.1591, 0.3378, 0.8223], ["N", 0.4855, 0.5531, 0.8986], ["Sm", 0.267, 0.9431, 0.6985], ["Sm", 0.9977, 0.287, 0.4884], ["Sm", 0.3133, 0.6394, 0.7609], ["Si", 0.7678, 0.8303, 0.5342], ["Si", 0.4597, 0.8552, 0.7941], ["O", 0.003, 0.0823, 0.6062], ["O", 0.4509, 0.017, 0.4918], ["O", 0.0684, 0.2184, 0.7225], ["Si", 0.6743, 0.5607, 0.7526], ["N", 0.7757, 0.3169, 0.4835], ["O", 0.0518, 0.1773, 0.8065], ["O", 0.3208, 0.533, 0.6948], ["N", 0.4982, 0.6771, 0.9639], ["Sm", 0.6086, 0.5505, 0.8438], ["Si", 0.043, 0.2855, 0.9131], ["O", 0.7011, 0.5821, 0.7017], ["O", 0.9156, 0.8551, 0.5422], ["Si", 0.4141, 0.7706, 0.6225]]}, "structure_after_r2scan": {"lattice_angstrom": [[10.99, 0.0, 0.0], [0.0, 10.99, 0.0], [0.0, 0.0, 31.582]], "sites_fractional": [["Si", 0.0095, 0.0048, 0.4202], ["Si", 0.2155, 0.2183, 0.4342], ["Si", 0.0335, 0.5393, 0.4402], ["Si", 0.2508, 0.7275, 0.4304], ["Si", 0.5181, 0.034, 0.443], ["Si", 0.7292, 0.2368, 0.4331], ["Si", 0.5089, 0.4839, 0.4304], ["Si", 0.8125, 0.8069, 0.4398], ["Ge", 0.12, 0.3771, 0.3937], ["Si", 0.3784, 0.1283, 0.3955], ["Ge", 0.1381, 0.8669, 0.387], ["Si", 0.3937, 0.6252, 0.3904], ["Ge", 0.6296, 0.368, 0.3857], ["Si", 0.8726, 0.1337, 0.3881], ["Ge", 0.6316, 0.882, 0.401], ["Si", 0.889, 0.6426, 0.397], ["Si", 0.9996, 0.2557, 0.3467], ["Ge", 0.26, 0.0053, 0.347], ["Si", 0.002, 0.7503, 0.3462], ["Ge", 0.2564, 0.5021, 0.3487], ["Si", 0.495, 0.2469, 0.3466], ["Ge", 0.7457, 0.001, 0.348], ["Si", 0.5095, 0.7571, 0.3495], ["Ge", 0.7614, 0.5101, 0.3495], ["Si", 0.1236, 0.1264, 0.3045], ["Si", 0.3764, 0.3736, 0.3045], ["Si", 0.1236, 0.6264, 0.3045], ["Si", 0.3764, 0.8736, 0.3045], ["Si", 0.6236, 0.1264, 0.3045], ["Si", 0.8764, 0.3736, 0.3045], ["Si", 0.6236, 0.6264, 0.3045], ["Si", 0.8764, 0.8736, 0.3045], ["Si", 0.9986, 0.0014, 0.2619], ["Si", 0.2514, 0.2486, 0.2619], ["Si", 0.9986, 0.5014, 0.2619], ["Si", 0.2514, 0.7486, 0.2619], ["Si", 0.4986, 0.0014, 0.2619], ["Si", 0.7514, 0.2486, 0.2619], ["Si", 0.4986, 0.5014, 0.2619], ["Si", 0.7514, 0.7486, 0.2619], ["Ge", 0.1236, 0.3736, 0.2185], ["Si", 0.3764, 0.1264, 0.2185], ["Ge", 0.1236, 0.8736, 0.2185], ["Si", 0.3764, 0.6264, 0.2185], ["Ge", 0.6236, 0.3736, 0.2185], ["Si", 0.8764, 0.1264, 0.2185], ["Ge", 0.6236, 0.8736, 0.2185], ["Si", 0.8764, 0.6264, 0.2185], ["Si", 0.9986, 0.2486, 0.174], ["Ge", 0.2514, 0.0014, 0.174], ["Si", 0.9986, 0.7486, 0.174], ["Ge", 0.2514, 0.5014, 0.174], ["Si", 0.4986, 0.2486, 0.174], ["Ge", 0.7514, 0.0014, 0.174], ["Si", 0.4986, 0.7486, 0.174], ["Ge", 0.7514, 0.5014, 0.174], ["Si", 0.1236, 0.1264, 0.1305], ["Si", 0.3764, 0.3736, 0.1305], ["Si", 0.1236, 0.6264, 0.1305], ["Si", 0.3764, 0.8736, 0.1305], ["Si", 0.6236, 0.1264, 0.1305], ["Si", 0.8764, 0.3736, 0.1305], ["Si", 0.6236, 0.6264, 0.1305], ["Si", 0.8764, 0.8736, 0.1305], ["Si", 0.0043, 0.9948, 0.0872], ["Si", 0.2467, 0.2494, 0.0867], ["Si", 0.0003, 0.4996, 0.0882], ["Si", 0.2434, 0.753, 0.0887], ["Si", 0.5013, 0.0004, 0.0858], ["Si", 0.7513, 0.2433, 0.0888], ["Si", 0.4999, 0.5015, 0.0912], ["Si", 0.7503, 0.748, 0.0875], ["Ge", 0.1149, 0.3723, 0.0416], ["Si", 0.3727, 0.1277, 0.0433], ["Ge", 0.1168, 0.8645, 0.0387], ["Si", 0.3732, 0.6268, 0.0518], ["Ge", 0.6116, 0.3635, 0.0496], ["Si", 0.8743, 0.1132, 0.0461], ["Ge", 0.6308, 0.8726, 0.0412], ["Si", 0.8738, 0.6192, 0.0452], ["Si", 0.9591, 0.2622, 0.0041], ["Ge", 0.2627, 0.989, 0.9971], ["Si", 0.9768, 0.7412, 0.997], ["Ge", 0.2753, 0.4855, 0.0052], ["Si", 0.4776, 0.268, 0.0016], ["Ge", 0.7851, 0.9733, 0.994], ["Si", 0.4726, 0.7634, 0.0081], ["Ge", 0.7517, 0.472, 0.0066], ["N", 0.2521, 0.5579, 0.9529], ["O", 0.4952, 0.3709, 0.8164], ["Si", 0.1523, 0.3419, 0.5878], ["Si", 0.1118, 0.5646, 0.9293], ["O", 0.5674, 0.1328, 0.7481], ["Sm", 0.2289, 0.3412, 0.7046], ["Sm", 0.3661, 0.1343, 0.6151], ["O", 0.2805, 0.2785, 0.5727], ["O", 0.6883, 0.5008, 0.9555], ["Sm", 0.6168, 0.9072, 0.6029], ["Sm", 0.5903, 0.5569, 0.5793], ["Sm", 0.7614, 0.2007, 0.7391], ["O", 0.1285, 0.7073, 0.7927], ["Si", 0.2435, 0.6084, 0.5734], ["N", 0.8732, 0.5139, 0.6351], ["Sm", 0.3167, 0.8976, 0.525], ["Si", 0.3747, 0.8916, 0.9322], ["O", 0.7201, 0.8628, 0.6603], ["O", 0.8423, 0.3433, 0.986], ["O", 0.2969, 0.1968, 0.7994], ["O", 0.8162, 0.8644, 0.8296], ["O", 0.3771, 0.5557, 0.5564], ["O", 0.6797, 0.6811, 0.9002], ["N", 0.528, 0.5655, 0.7644], ["O", 0.448, 0.8046, 0.5747], ["O", 0.7599, 0.7532, 0.4852], ["Sm", 0.7186, 0.2224, 0.9255], ["O", 0.2129, 0.2694, 0.4828], ["O", 0.1395, 0.2997, 0.6373], ["O", 0.4348, 0.8107, 0.7462], ["Si", 0.5984, 0.599, 0.9327], ["Sm", 0.1941, 0.7817, 0.8529], ["O", 0.3704, 0.7352, 0.8206], ["O", 0.271, 0.9764, 0.5948], ["O", 0.6354, 0.1301, 0.4527], ["O", 0.1003, 0.546, 0.6692], ["O", 0.8811, 0.8408, 0.9792], ["Si", 0.0515, 0.1163, 0.7609], ["Sm", 0.9924, 0.5854, 0.7697], ["O", 0.9638, 0.4321, 0.8222], ["O", 0.6067, 0.5184, 0.4696], ["O", 0.7332, 0.8521, 0.7475], ["O", 0.4299, 0.8684, 0.6565], ["O", 0.2011, 0.0136, 0.8514], ["O", 0.0077, 0.2065, 0.9589], ["N", 0.7635, 0.0292, 0.9415], ["Si", 0.8553, 0.3502, 0.8417], ["O", 0.6361, 0.4385, 0.6322], ["O", 0.6757, 0.3988, 0.7612], ["O", 0.8319, 0.0938, 0.6859], ["N", 0.1597, 0.2295, 0.8923], ["O", 0.5725, 0.3567, 0.5288], ["Sm", 0.9414, 0.5793, 0.5623], ["O", 0.1714, 0.0184, 0.7656], ["N", 0.9121, 0.0962, 0.5173], ["O", 0.759, 0.5005, 0.5359], ["O", 0.1839, 0.7245, 0.5497], ["Si", 0.2523, 0.1081, 0.8947], ["Sm", 0.9371, 0.2264, 0.6521], ["O", 0.5937, 0.8085, 0.8141], ["N", 0.1425, 0.4897, 0.5741], ["O", 0.1723, 0.4583, 0.7648], ["O", 0.9172, 0.2669, 0.8834], ["O", 0.9899, 0.4903, 0.4866], ["O", 0.6964, 0.9425, 0.5367], ["N", 0.3838, 0.874, 0.9858], ["Sm", 0.5131, 0.1591, 0.8306], ["O", 0.1133, 0.9521, 0.5206], ["N", 0.7661, 0.6358, 0.7867], ["O", 0.0856, 0.9297, 0.672], ["O", 0.0273, 0.659, 0.9574], ["Sm", 0.5893, 0.7613, 0.6986], ["Sm", 0.8888, 0.9011, 0.6984], ["Sm", 0.6709, 0.1509, 0.5332], ["Sm", 0.6818, 0.8926, 0.894], ["O", 0.9906, 0.712, 0.6202], ["O", 0.5553, 0.2201, 0.9626], ["Si", 0.7506, 0.4625, 0.6621], ["O", 0.3799, 0.3709, 0.988], ["Sm", 0.0918, 0.8848, 0.599], ["O", 0.5462, 0.0951, 0.5879], ["O", 0.2248, 0.7258, 0.7056], ["N", 0.2757, 0.6787, 0.6232], ["N", 0.2579, 0.0004, 0.935], ["Si", 0.6845, 0.4238, 0.5005], ["O", 0.9358, 0.6775, 0.7044], ["O", 0.692, 0.0949, 0.8619], ["O", 0.1502, 0.6282, 0.4481], ["O", 0.3232, 0.7946, 0.4667], ["O", 0.8171, 0.2424, 0.8083], ["N", 0.9272, 0.9131, 0.4563], ["O", 0.3227, 0.7574, 0.9122], ["Si", 0.2699, 0.0529, 0.8054], ["O", 0.5286, 0.6759, 0.6351], ["O", 0.7965, 0.3429, 0.6892], ["Si", 0.4516, 0.1885, 0.7237], ["Sm", 0.8864, 0.0681, 0.837], ["O", 0.4902, 0.9212, 0.9041], ["Si", 0.2305, 0.6191, 0.6703], ["O", 0.9258, 0.0372, 0.7631], ["Si", 0.5191, 0.4085, 0.7674], ["O", 0.4012, 0.4005, 0.449], ["O", 0.7357, 0.4067, 0.8628], ["Si", 0.9674, 0.6155, 0.6586], ["N", 0.3513, 0.1333, 0.6905], ["Si", 0.7361, 0.7907, 0.7938], ["Si", 0.3796, 0.6244, 0.9314], ["O", 0.3857, 0.1524, 0.8812], ["Si", 0.938, 0.1522, 0.5657], ["O", 0.0337, 0.2754, 0.5607], ["Si", 0.9728, 0.9547, 0.5074], ["O", 0.1274, 0.611, 0.8814], ["O", 0.7222, 0.7273, 0.569], ["N", 0.4038, 0.9824, 0.8042], ["N", 0.4341, 0.3348, 0.7325], ["O", 0.814, 0.211, 0.5846], ["Sm", 0.3618, 0.3833, 0.5162], ["O", 0.0991, 0.114, 0.4422], ["O", 0.0457, 0.4298, 0.9282], ["Sm", 0.1676, 0.3407, 0.8262], ["N", 0.4787, 0.5443, 0.9013], ["Sm", 0.2644, 0.9306, 0.7015], ["Sm", 0.9923, 0.2796, 0.4841], ["Sm", 0.3108, 0.6237, 0.7598], ["Si", 0.7669, 0.8152, 0.5316], ["Si", 0.453, 0.8403, 0.7968], ["O", 0.993, 0.0692, 0.6027], ["O", 0.4616, 0.02, 0.4898], ["O", 0.0593, 0.208, 0.7212], ["Si", 0.6812, 0.5501, 0.7526], ["N", 0.7715, 0.3134, 0.4779], ["O", 0.0525, 0.1833, 0.8065], ["O", 0.3222, 0.5216, 0.6908], ["N", 0.4989, 0.6713, 0.9656], ["Sm", 0.5981, 0.5531, 0.8434], ["Si", 0.0404, 0.2849, 0.9166], ["O", 0.7067, 0.5651, 0.7013], ["O", 0.9142, 0.8441, 0.5393], ["Si", 0.4097, 0.7577, 0.6217]]}, "definitions": "The barrier for holes is the channel's valence edge less the insulator's, and that for electrons is the insulator's conduction edge less the channel's. By our own rule, the glass's valence edge passes over one filled level for every 20 anions, which in oxides usually puts it 0.2 to 0.7 eV under the highest, and with nitrogen can put it further. Its conduction edge passes over up to as many empty levels that are spread over fewer than ten atoms.", "run_times": ["r²SCAN and HSE06 on the channel's crystal in our DFT code (8 atoms): 120 s on 16 vCPUs (Intel Xeon).", "melt, quench and vibrations of the glass with PET-MAD, 6 runs (109 atoms): 1,698 to 2,359 s each on 4 vCPUs (AMD EPYC).", "r²SCAN relaxation of the glass in our DFT code, 6 runs (109 atoms): 157 to 579 s each on 16 vCPUs (AMD EPYC, Intel Xeon).", "levels of the glass in our DFT code, once with HSE06 and twice with dielectric-dependent PBE0, 6 runs (109 atoms): 177 to 545 s each on 16 vCPUs (AMD EPYC, Intel Xeon).", "melt and quench of the insulator on the channel with PET-MAD, 10 runs (227 atoms): 694 to 3,083 s each on 16 vCPUs (AMD EPYC, Intel Xeon).", "r²SCAN relaxation of the stack in our DFT code, 10 runs (227 atoms): 159 to 442 s each on 16 vCPUs (AMD EPYC, Intel Xeon)."]}